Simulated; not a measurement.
{"step": "CHCHCCHCCHCH* → CHCHCCHC* + C2H2*", "face": "η₂-CuAl(001)", "about": "Part of a network of reactions for the thermal atomic layer deposition of CuAl on itself. The slab was cut from the crystal at rev-vdW-DF2's lattice (a = 12.064, b = 4.085, c = 6.914 Å), and is 11.3 Å thick, with its lowest 70% of atoms held and Al and Cu outermost. That cell is monoclinic, with β = 124.9°. In rev-vdW-DF2 it had the lowest surface energy of 43 endings of 6 low-index faces that aren't polar, each in its smallest cell, at chemical potentials midway between those of the film's equilibria with its two neighbouring solids. In rev-vdW-DF2's tests of this slab with Cl, CO and an adatom, a finer k-mesh than the energies' moved an energy of adsorption by up to 0.02 eV (1.6%), a wider cell (where the site was the same) by 0.01 eV (1.1%), and more held layers by 0.05 eV (3.6%), where the percentages are of those energies' mean size. The film is taken to be this form of the crystal, though it may grow in another, or be amorphous.", "method": "Plane-wave PAW DFT in our DFT code. rev-vdW-DF2 made the structures and vibrations, from starts that learned potentials proposed, and r²SCAN+rVV10, optB88-vdW and RPBE are single points on those structures. optB88-vdW is close kin to rev-vdW-DF2, so their agreement shows little, and RPBE has no dispersion, so it binds large fragments too weakly. A star marks what is adsorbed. Each fragment is alone in its cell on a clean face, where a film that grows is crowded and rough. Energies are electronic, with no zero-point energy unless they say so. The slab is Al60Cu55, with its lowest 80 atoms held, in a cell of 1.23 nm² by 27.5 Å, with a dipole correction. Its k-mesh is 2×2 shifted for structures and 3×3 shifted for energies, which are extrapolated from a Gaussian smearing of 0.2 eV. Each energy had a search for lower electronic states. rev-vdW-DF2's also tested for a magnet, and the other methods have spin only where it found one. Wavenumbers are with the slab held still, so by the reduced mass the stretch of a bond to one of its atoms is too low, by up to about half where that atom is much the lighter. Reactants and products are each at their lowest found, and apart, from runs that aren't among those timed here. Atoms count as bonded within 1.22 times the sum of their covalent radii plus 0.1 Å, and hollows of different stacking aren't told apart.", "search": "The learned potential PET-MAD began 18 scans and 40 guesses with the bonds half made, and refined the lowest, which it also tried at 24 other places. Another learned potential climbed from 32 copies of the lowest tops. DFT tried 2 of the lowest paths, and a lower one may exist. Moves between sites and conformers are taken to be faster than the step. One calculator jumped between all these structures, which is the likely cause of any warning on its trajectory's energy.", "known_errors": ["Against 15 barriers of small molecules on Ru, Rh, Ir and NiAl, derived from measurements (three are those of functionals that match molecular beams, one of them RPBE), the mean absolute error was 0.41 eV (46% of the mean size) in rev-vdW-DF2, 0.50 (55%) in r²SCAN+rVV10, 0.35 (39%) in optB88-vdW and 0.16 (18%) in RPBE. On average rev-vdW-DF2 put the 7 from the gas 0.56 eV (77%) too low, the 5 splittings on the surface 0.29 eV (31%) too low and the 3 recombinations 0.28 eV (22%) too high. In rev-vdW-DF2, 29 differences between them of over 0.2 eV (0.87 on average) were 58% off, and 86% had the right sign. So rev-vdW-DF2 missed our pass mark (0.2 eV and 25%, with differences under 50% off and 85% right in sign). RPBE met it. Trends between faces are barely tested. No measured case had a halogen, a precursor or a large ligand, or was on Mo or a silicide.", "A random 162 steps were searched again on PET-MAD alone, about three times as hard and from another seed. In rev-vdW-DF2 its top was over 0.1 eV lower (about 14% of a typical barrier) in 24, and that much higher in 11. Only 10 of the lower ones were converged saddles that lead to the products, and those were at most 0.5 eV lower.", "As a test of the program alone, VASP made r²SCAN+rVV10 single points on the same structures for 1099 steps of smaller fragments without spin. Its barriers differed from our DFT code's by a mean 0.004 eV (0.6% of their mean size), and by at most 0.03."], "outcome": "The top is a saddle that was converged on DFT's forces, with a negative curvature along its mode. DFT relaxations from its two sides gave the structures before and after it. Those could stop at 0.05 eV/Å, so either may be a shelf and no true minimum.", "top_above_the_reactants_eV": {"rev-vdW-DF2": 2.17, "r²SCAN+rVV10": 2.05, "optB88-vdW": 2.25, "RPBE": 2.31, "range": "0.26 eV, 12% of their mean size (0.20 eV without RPBE)"}, "reaction_energy_eV": {"rev-vdW-DF2": 1.09, "r²SCAN+rVV10": 1.12, "optB88-vdW": 1.02, "RPBE": 1.09, "range": "0.10 eV, 9% of their mean size (0.10 eV without RPBE)", "signs": "agree"}, "rates": {"about": "By transition-state theory, at kT/h over the highest in free energy of the top and the two sides, with no tunnelling, diffusion or count of equivalent paths. Where two fragments meet, a constant is per site, and is to be multiplied by both coverages. The adsorbate's atoms vibrate harmonically on a rigid slab, with imaginary modes and those under 50 cm⁻¹ raised to that, which understates the entropy of what is loosely bound.", "°C": [200, 300, 400], "forward": {"rev-vdW-DF2_zero_point_change_to_the_top_eV": -0.1, "rev-vdW-DF2_prefactor_over_the_top_at_300_°C_per_s": "6.4e+12", "log10_rate_constant_per_s": {"rev-vdW-DF2": [-9.4, -5.4, -2.7], "r²SCAN+rVV10": [-8.0, -4.3, -1.7], "optB88-vdW": [-10.2, -6.1, -3.2], "RPBE": [-10.8, -6.6, -3.7], "range": [2.8, 2.3, 2.0], "range_without_RPBE": [2.2, 1.8, 1.5]}}, "backward": {"rev-vdW-DF2_zero_point_change_to_the_top_eV": -0.04, "rev-vdW-DF2_prefactor_over_the_top_at_300_°C_per_s": "3.1e+12", "log10_rate_constant_per_s": {"rev-vdW-DF2": [1.3, 3.3, 4.7], "r²SCAN+rVV10": [2.9, 4.6, 5.8], "optB88-vdW": [-0.3, 2.0, 3.6], "RPBE": [-0.1, 2.1, 3.7], "range": [3.2, 2.6, 2.2], "range_without_RPBE": [3.2, 2.6, 2.2]}}}, "in_rev-vdW-DF2": {"apart": {"CHCHCCHCCHCH*": "C to 2 Al; C to 1 Al and 1 Cu (×2); C to 1 Al", "C2H2*": "C to 1 Al (×2)", "CHCHCCHC*": "C to 2 Al and 1 Cu; C to 1 Al and 1 Cu (×2)"}, "along_the_path": {"before": {"eV_against_the_top_on_the_structures_mesh": -1.93, "parting_C8–C9_Å": 1.45, "bonded": "C to 1 Al and 1 Cu (×3); C to 2 Al"}, "top": {"eV_against_the_top_on_the_structures_mesh": 0.0, "parting_C8–C9_Å": 2.32, "bonded": "C to 1 Al and 1 Cu (×4); C to 2 Al"}, "after": {"eV_against_the_top_on_the_structures_mesh": -0.41, "parting_C8–C9_Å": 3.12, "bonded": "C to 1 Al and 1 Cu (×4); C to 1 Cu; C to 2 Al and 2 Cu"}}, "at_the_top": {"bonds_to_the_slab_Å": {"C1–Al(s)": [2.0], "C1–Cu(s)": [2.29], "C5–Al(s)": [2.04], "C5–Cu(s)": [2.12], "C8–Al(s)": [1.98, 2.1], "C9–Al(s)": [2.08], "C9–Cu(s)": [2.15], "C11–Al(s)": [1.99], "C11–Cu(s)": [2.15]}, "own_bonds_Å": {"C1–C3": 1.39, "C3–C5": 1.43, "C5–C6": 1.4, "C6–C8": 1.42, "C9–C11": 1.39}, "bader_charge_e": -3.82, "bader_charges_e": {"C1": -0.76, "C3": -0.04, "C5": -0.67, "C6": -0.04, "C8": -1.12, "C9": -0.58, "C11": -0.74}, "work_function_eV": {"clean": 4.09, "with_it": 3.8}, "d_band_centre_of_the_bonded_atoms_when_clean_eV": -3.45, "largest_move_of_a_slab_atom_Å": 0.4, "wavenumbers_cm-1": "238i 149 176 200 240 254 269 295 336 380 384 446 463 494 536 636 677 745 839 901 909 999 1006 1098 1146 1164 1201 1240 1254 1369 1394 2915 2932 2947 2960 3031", "structure_Å": "C1 0.00 0.00 1.76; H2 0.87 0.07 2.43; C3 -1.17 -0.54 2.29; H4 -1.19 -0.89 3.34; C5 -2.35 -0.69 1.50; C6 -3.62 -1.13 1.91; H7 -3.78 -1.48 2.94; C8 -4.71 -1.16 1.00; C9 -6.45 -2.54 1.65; H10 -6.12 -3.06 2.57; C11 -7.71 -1.94 1.63; H12 -8.33 -2.07 2.53; Cu(s) 0.73 -1.28 0.01; Al(s) -0.19 1.11 0.11; Al(s) -1.75 -1.54 -0.25; Cu(s) -2.73 0.70 -0.06; Al(s) -5.41 0.43 0.05; Al(s) -5.12 -3.03 0.14; Cu(s) -7.62 -3.41 0.07; Al(s) -8.58 -1.02 0.10"}}, "run_times": ["a search for a fragment's poses with the learned potential PET-MAD (127 atoms): 1,079 s on 16 vCPUs (AMD EPYC).", "a search for a step's saddles with the learned potential PET-MAD (127 atoms): 1,037 s on 16 vCPUs (AMD EPYC).", "rev-vdW-DF2 search for a saddle and its ends in our DFT code, with the learned potential PET-MAD choosing the steps (127 atoms): 806 s on 16 vCPUs (Intel Xeon).", "rev-vdW-DF2 relaxation of a slab in our DFT code (115 atoms): 109 s on 16 vCPUs (Intel Xeon).", "rev-vdW-DF2 single point on a slab in our DFT code, with a search for lower electronic states, 3 runs (115 to 127 atoms): 61 to 696 s each on 16 vCPUs (AMD EPYC, Intel Xeon).", "r²SCAN+rVV10 single point on a slab in our DFT code, with a search for lower electronic states, 2 runs (115 to 127 atoms): 171 to 212 s each on 16 vCPUs (AMD EPYC).", "optB88-vdW single point on a slab in our DFT code, with a search for lower electronic states, 2 runs (115 to 127 atoms): 155 to 266 s each on 16 vCPUs (Intel Xeon).", "RPBE single point on a slab in our DFT code, with a search for lower electronic states, 2 runs (115 to 127 atoms): 43 to 50 s each on 16 vCPUs (AMD EPYC).", "searches for saddles and their ends with a learned potential, and not DFT (127 atoms): 33 s on one shared H100.", "rev-vdW-DF2 force constants of an adsorbate by finite differences in our DFT code, 2 runs (127 atoms): 1,134 to 2,497 s each on 16 vCPUs (AMD EPYC, Intel Xeon)."]}